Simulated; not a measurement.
{"material": "CuAl₂ on CdS(10-10)", "family": "metallic compounds on III–V and II–VI semiconductors", "design": {"semiconductor": "CdS", "face": "(10-10)", "contact": "CuAl2"}, "name": "CuAl₂ on CdS(10-10)", "semiconductor": "CdS", "semiconductor_face": "(10-10)", "contact": "CuAl2", "contact_structure": "relaxed from COD 9012196", "contact_space_group": "I4/mcm", "spin": "none, so any magnetic order is left out", "terminating_element": null, "segregated_element": null, "method": "Periodic cells of alternating semiconductor and contact, each with two interfaces and its own orientation of the contact, which takes the strain. The learned potential PET-MAD chose each cell's endings and arrangement. Our DFT code then relaxed all but the semiconductor's middle in r²SCAN (PAW, 480 eV). A barrier joins r²SCAN's Fermi level to the bulk's HSE06 band edges through the electrostatic potential in that middle, with spin–orbit coupling in the valence edge. It and the interface energy are means of the cell's two interfaces. The interface energy is against the bulk semiconductor and the strained contact, whose strain energy is the learned potential's, at the chemical potentials given, which are in the middle of any range that is left free, and against the pure element for any added atoms. That with no reservoir has each cell at the potentials that favour it least, of those that the two crystals allow. A relaxation has settled once its forces are under 0.12 eV/Å and the next step promises under 0.03 eV, or once they are under 0.35 eV/Å and two steps have gained under 0.03 eV.", "check_against_measurements": {"summary": "This method failed its comparison with measurements on such contacts. Against 47 published barriers of cleanly laid contacts on III–V crystals, nearly all pure metals and two on an antimony-covered face, it was 0.30 eV off (root mean square), and 0.19 eV too low on average. The difference between two contacts on one crystal was 0.22 eV off, which is worse than the 0.17 eV of predicting none, though the difference between two semiconductors under one metal did beat that. These compounds, the ordered alloys and interface energies are unchecked. So these values are this method's, and aren't known to be a real contact's.", "properties": {}}, "notes": ["every interface is clean and at 0 K; the search lets the outer 3 to 4 Å of each crystal mix, which for a reactive metal can take up most or all of the contact, as that may be only 11 Å thick", "the search is short and can miss the lowest arrangement, and the barriers have no image lowering or band bending", "the k-mesh is shifted to leave out the zone's centre, so states at a band's very edge aren't sampled; a negative barrier means that the Fermi level lies in the band, and its size is rough", "VASP supplied the band edges' small steps from the k-mesh to the true extrema, and the spin–orbit shift", "the comparison with measurements above has no II–VI crystal; in a separate one, electron barriers on ZnS, ZnTe and CdTe were nearly 0.4 eV too low"], "caution": "Some of these results are doubtful; see the notes after them.", "electron_barrier_eV": 0.01, "hole_barrier_eV": 2.16, "hse06_band_gap_eV": 2.16, "interface_energy_J_per_m2": 0.29, "interface_energy_with_no_reservoir_J_per_m2": 1.09, "values_are": "means over the cells", "cells_without_a_result": 0, "barrier_standard_error_eV": 0.41, "barrier_standard_error_is": "from the difference between a cell's two interfaces", "chemical_potentials_against_the_elements_eV": {"Cd": -0.81, "S": -0.81, "Cu": -0.24, "Al": -0.12}, "cells": [{"contact_face": "(100)", "contact_strains_percent": [3.5, -5.2], "area_angstrom2": 84.8, "formula": "Al59Cd35Cu24S43", "electron_barrier_eV": -0.07, "hole_barrier_eV": 2.24, "interface_energy_J_per_m2": 0.34, "rough_electron_barriers_at_the_semiconductors_upper_and_lower_faces_from_the_field_in_its_middle_eV": [-0.29, 0.14], "depth_of_the_deepest_atom_whose_bonding_differs_from_the_bulks_angstrom": 3.5, "k_mesh": [4, 4, 1], "largest_force_eV_per_angstrom": 0.07, "relaxation_settled": true, "thickest_mixed_layer_angstrom": 3.2, "contact_atoms": 83, "contact_atoms_over_3.6_angstrom_from_the_semiconductors": 59, "structure_from_the_learned_potential": {"lattice_angstrom": [[4.17, 6.778, 0.0], [-8.341, 6.778, 0.0], [-2.415, 2.515, 38.679]], "species": ["Al", "Al", "Al", "Al", "Al", "Al", "Cu", "Cu", "Cu", "Cu", "Cu", "Cu", "Al", "Al", "Al", "Al", "Al", "Al", "Al", "Al", "S", "Al", "S", "Al", "Al", "Al", "S", "S", "S", "Cd", "S", "Cd", "S", "S", "S", "Cd", "S", "Cd", "Cd", "Cd", "S", "Cd", "S", "Cd", "S", "Cd", "S", "Cd", "S", "Cd", "S", "Cd", "S", "Cd", "S", "Cd", "S", "Cd", "S", "Cd", "S", "Cd", "S", "Cd", "S", "Cd", "S", "Cd", "S", "Cd", "S", "Cd", "S", "Cd", "S", "Cd", "S", "Cd", "S", "Cd", "S", "Cd", "S", "Cd", "S", "Cd", "S", "Cd", "Cd", "S", "Cd", "S", "S", "S", "Al", "S", "Cd", "S", "Cd", "Al", "S", "S", "S", "Al", "Al", "Al", "Al", "Cd", "Al", "Al", "Al", "Al", "Al", "Cu", "Cu", "Cu", "Cu", "Cu", "Cu", "Al", "Al", "Al", "Al", "Al", "Al", "Al", "Al", "Al", "Al", "Al", "Al", "Cu", "Cu", "Cu", "Cu", "Cu", "Cu", "Al", "Al", "Al", "Al", "Al", "Al", "Al", "Al", "Al", "Al", "Al", "Al", "Cu", "Cu", "Cu", "Cu", "Cu", "Cu", "Al", "Al", "Al", "Al", "Al", "Al"], "cartesian_positions_angstrom": [[-5.274, 10.955, -16.115], [0.646, 5.67, -16.069], [-3.855, 6.399, -15.777], [-6.254, 7.831, -15.816], [1.6, 8.841, -15.758], [-0.838, 10.152, -15.687], [-0.245, 1.493, -15.329], [-2.344, 8.255, -14.926], [-3.857, 12.762, -14.988], [-1.507, 6.032, -14.944], [-0.802, 3.762, -14.941], [-3.194, 10.468, -14.85], [2.321, 6.811, -14.195], [-3.056, 4.374, -14.016], [-5.764, 5.555, -14.027], [-0.161, 7.911, -13.869], [1.244, 2.672, -13.795], [-4.475, 8.476, -13.731], [0.403, 5.163, -13.336], [-5.047, 11.185, -13.292], [-3.716, 4.727, -11.833], [-6.702, 6.475, -11.78], [0.505, 1.752, -11.738], [2.826, 7.07, -11.717], [-3.734, 7.053, -11.592], [-0.222, 7.37, -11.301], [-4.393, 11.9, -11.094], [0.151, 5.081, -11.051], [-2.108, 7.919, -10.24], [-1.997, 3.876, -10.2], [1.628, 8.054, -10.052], [-6.18, 9.744, -10.033], [-5.421, 7.204, -9.996], [2.089, 4.144, -7.845], [-2.098, 10.825, -7.966], [-2.11, 6.905, -7.831], [-2.095, 4.332, -7.755], [2.047, 6.696, -7.766], [-6.208, 6.448, -7.506], [-4.255, 3.422, -6.63], [0.007, 7.62, -6.618], [-4.071, 10.186, -6.603], [-4.185, 7.626, -6.582], [-0.03, 3.375, -6.596], [0.0, 0.802, -6.695], [0.0, 6.781, -4.214], [0.0, 4.226, -4.214], [-4.17, 6.781, -4.214], [-4.17, 4.226, -4.214], [0.0, 0.003, -4.214], [-4.17, 11.004, -4.214], [-2.085, 3.392, -3.01], [2.085, 7.615, -3.01], [-2.085, 10.169, -3.01], [-2.085, 7.615, -3.01], [2.085, 3.392, -3.01], [-6.256, 7.615, -3.01], [2.085, 6.781, -0.602], [2.085, 4.226, -0.602], [-2.085, 6.781, -0.602], [-2.085, 4.226, -0.602], [-6.256, 6.781, -0.602], [-2.085, 11.004, -0.602], [0.0, 3.392, 0.602], [0.0, 0.837, 0.602], [-4.17, 3.392, 0.602], [0.0, 7.615, 0.602], [-4.17, 10.169, 0.602], [-4.17, 7.615, 0.602], [0.0, 0.003, 3.01], [-4.17, 11.004, 3.01], [0.0, 6.781, 3.01], [0.0, 4.226, 3.01], [-4.17, 6.781, 3.01], [-4.17, 4.226, 3.01], [2.085, 3.392, 4.214], [-6.256, 7.615, 4.214], [-2.085, 3.392, 4.214], [2.085, 7.615, 4.214], [-2.085, 10.169, 4.214], [-2.085, 7.615, 4.214], [-6.342, 6.774, 6.6], [-2.049, 11.012, 6.588], [2.092, 6.792, 6.601], [2.141, 4.226, 6.618], [-1.992, 6.75, 6.57], [-2.079, 4.216, 6.652], [-4.092, 10.152, 7.738], [0.04, 3.401, 7.77], [0.018, 7.653, 7.837], [-4.152, 3.426, 7.875], [-4.148, 7.569, 7.825], [-0.032, 0.847, 7.9], [-4.837, 4.666, 10.013], [-4.267, 6.843, 9.969], [-4.151, 11.231, 10.093], [-0.02, 6.713, 10.198], [0.172, 4.2, 10.186], [-0.215, 0.421, 10.401], [2.221, 3.695, 10.898], [-5.873, 8.136, 10.967], [-2.406, 7.143, 11.194], [0.951, 8.694, 11.515], [-0.607, 10.363, 12.103], [-3.523, 10.844, 12.371], [-2.649, 8.473, 13.164], [-0.115, 0.79, 12.984], [-2.846, 5.456, 13.213], [2.246, 4.889, 13.195], [-5.372, 8.844, 13.22], [1.243, 7.454, 13.467], [-1.365, 3.203, 13.759], [-5.682, 5.295, 13.953], [-3.998, 12.24, 14.379], [-0.844, 7.416, 14.697], [0.957, 2.872, 14.478], [0.164, 5.222, 14.512], [-1.23, 9.748, 14.708], [-6.661, 7.355, 14.776], [-4.231, 7.24, 15.374], [-3.488, 10.104, 15.678], [-0.782, 0.898, 15.552], [-3.197, 2.475, 15.619], [-1.935, 5.547, 15.844], [2.324, 4.695, 15.799], [-1.768, 8.199, 16.81], [-3.158, 12.667, 16.804], [-0.373, 3.471, 16.584], [0.609, 6.683, 16.675], [-4.873, 4.508, 16.564], [-6.303, 8.871, 16.73], [-2.648, 3.997, 17.625], [-4.06, 8.528, 17.647], [2.873, 6.24, 17.712], [-1.932, 1.719, 17.634], [-3.416, 6.266, 17.664], [-4.752, 10.765, 17.801], [-2.433, 10.44, 18.566], [0.306, 1.319, 18.686], [-1.112, 5.858, 18.618], [0.007, 8.969, 18.632], [-5.611, 6.689, 18.73], [1.277, 4.337, 18.594], [-3.879, 4.744, 19.716], [-5.275, 9.259, 19.79], [1.691, 6.965, 19.734], [-1.423, 3.277, 19.685], [-2.833, 7.825, 19.684], [-4.216, 12.299, 19.801], [-0.578, 7.416, 20.556], [-6.124, 5.174, 20.801], [0.789, 2.846, 20.754], [0.132, 5.106, 20.669], [-1.308, 9.702, 20.655], [-6.85, 7.393, 20.852], [-4.509, 7.061, 21.663], [2.356, 4.691, 21.724], [0.956, 9.241, 21.516], [-2.1, 5.612, 21.563], [-3.52, 10.111, 21.706], [-0.791, 0.97, 21.729]]}, "structure_relaxed_in_r2scan": {"lattice_angstrom": [[4.17, 6.778, 0.0], [-8.341, 6.778, 0.0], [-2.408, 2.574, 38.616]], "species": ["Al", "Al", "Al", "Al", "Al", "Al", "Cu", "Cu", "Cu", "Cu", "Cu", "Cu", "Al", "Al", "Al", "Al", "Al", "Al", "Al", "Al", "S", "Al", "S", "Al", "Al", "Al", "S", "S", "S", "Cd", "S", "Cd", "S", "S", "S", "Cd", "S", "Cd", "Cd", "Cd", "S", "Cd", "S", "Cd", "S", "Cd", "S", "Cd", "S", "Cd", "S", "Cd", "S", "Cd", "S", "Cd", "S", "Cd", "S", "Cd", "S", "Cd", "S", "Cd", "S", "Cd", "S", "Cd", "S", "Cd", "S", "Cd", "S", "Cd", "S", "Cd", "S", "Cd", "S", "Cd", "S", "Cd", "S", "Cd", "S", "Cd", "S", "Cd", "Cd", "S", "Cd", "S", "S", "S", "Al", "S", "Cd", "S", "Cd", "Al", "S", "S", "S", "Al", "Al", "Al", "Al", "Cd", "Al", "Al", "Al", "Al", "Al", "Cu", "Cu", "Cu", "Cu", "Cu", "Cu", "Al", "Al", "Al", "Al", "Al", "Al", "Al", "Al", "Al", "Al", "Al", "Al", "Cu", "Cu", "Cu", "Cu", "Cu", "Cu", "Al", "Al", "Al", "Al", "Al", "Al", "Al", "Al", "Al", "Al", "Al", "Al", "Cu", "Cu", "Cu", "Cu", "Cu", "Cu", "Al", "Al", "Al", "Al", "Al", "Al"], "cartesian_positions_angstrom": [[-5.335, 10.902, -16.009], [0.622, 5.612, -16.034], [-3.885, 6.391, -15.762], [-6.278, 7.808, -15.795], [1.597, 8.811, -15.726], [-0.821, 10.122, -15.671], [-0.261, 1.463, -15.265], [-2.34, 8.236, -14.912], [-3.868, 12.741, -14.963], [-1.536, 6.014, -14.948], [-0.824, 3.735, -14.91], [-3.164, 10.465, -14.856], [2.296, 6.768, -14.183], [-3.088, 4.354, -14.037], [-5.792, 5.567, -14.029], [-0.161, 7.87, -13.878], [1.283, 2.717, -13.824], [-4.47, 8.52, -13.753], [0.37, 5.136, -13.309], [-4.972, 11.206, -13.227], [-3.716, 4.756, -11.844], [-6.665, 6.554, -11.777], [0.481, 1.784, -11.776], [2.849, 7.091, -11.714], [-3.729, 7.082, -11.617], [-0.217, 7.376, -11.306], [-4.327, 11.969, -11.034], [0.136, 5.094, -11.012], [-2.099, 7.924, -10.237], [-2.011, 3.875, -10.218], [1.627, 8.058, -10.044], [-6.178, 9.862, -10.138], [-5.407, 7.298, -9.994], [2.089, 4.157, -7.845], [-2.093, 10.842, -7.949], [-2.105, 6.904, -7.862], [-2.097, 4.336, -7.746], [2.049, 6.706, -7.804], [-6.196, 6.489, -7.578], [-4.243, 3.412, -6.652], [0.008, 7.617, -6.605], [-4.091, 10.186, -6.633], [-4.172, 7.633, -6.565], [-0.02, 3.374, -6.623], [0.003, 0.803, -6.683], [0.0, 6.781, -4.214], [0.0, 4.226, -4.214], [-4.17, 6.781, -4.214], [-4.17, 4.226, -4.214], [0.0, 0.003, -4.214], [-4.17, 11.004, -4.214], [-2.085, 3.392, -3.01], [2.085, 7.615, -3.01], [-2.085, 10.169, -3.01], [-2.085, 7.615, -3.01], [2.085, 3.392, -3.01], [-6.256, 7.615, -3.01], [2.085, 6.781, -0.602], [2.085, 4.226, -0.602], [-2.085, 6.781, -0.602], [-2.085, 4.226, -0.602], [-6.256, 6.781, -0.602], [-2.085, 11.004, -0.602], [0.0, 3.392, 0.602], [0.0, 0.837, 0.602], [-4.17, 3.392, 0.602], [0.0, 7.615, 0.602], [-4.17, 10.169, 0.602], [-4.17, 7.615, 0.602], [0.0, 0.003, 3.01], [-4.17, 11.004, 3.01], [0.0, 6.781, 3.01], [0.0, 4.226, 3.01], [-4.17, 6.781, 3.01], [-4.17, 4.226, 3.01], [2.085, 3.392, 4.214], [-6.256, 7.615, 4.214], [-2.085, 3.392, 4.214], [2.085, 7.615, 4.214], [-2.085, 10.169, 4.214], [-2.085, 7.615, 4.214], [-6.335, 6.769, 6.633], [-2.046, 11.008, 6.572], [2.097, 6.795, 6.636], [2.144, 4.232, 6.597], [-2.005, 6.753, 6.597], [-2.08, 4.218, 6.637], [-4.088, 10.168, 7.776], [0.044, 3.4, 7.776], [0.009, 7.658, 7.831], [-4.151, 3.432, 7.914], [-4.145, 7.577, 7.821], [-0.026, 0.855, 7.895], [-4.862, 4.678, 10.01], [-4.278, 6.844, 9.976], [-4.183, 11.246, 10.08], [-0.053, 6.717, 10.233], [0.174, 4.211, 10.162], [-0.186, 0.413, 10.444], [2.215, 3.706, 10.908], [-5.872, 8.156, 10.937], [-2.446, 7.126, 11.224], [0.867, 8.712, 11.499], [-0.688, 10.339, 12.127], [-3.516, 10.825, 12.418], [-2.672, 8.43, 13.245], [-0.165, 0.864, 13.025], [-2.914, 5.382, 13.175], [2.227, 4.863, 13.218], [-5.369, 8.779, 13.234], [1.278, 7.496, 13.454], [-1.342, 3.23, 13.87], [-5.754, 5.241, 14.05], [-4.052, 12.264, 14.392], [-0.789, 7.404, 14.697], [0.986, 2.889, 14.476], [0.185, 5.227, 14.544], [-1.229, 9.708, 14.734], [-6.699, 7.36, 14.769], [-4.271, 7.169, 15.352], [-3.427, 10.157, 15.674], [-0.75, 0.936, 15.606], [-3.213, 2.456, 15.661], [-1.991, 5.534, 15.755], [2.315, 4.667, 15.819], [-1.747, 8.177, 16.797], [-3.15, 12.674, 16.8], [-0.365, 3.529, 16.602], [0.622, 6.653, 16.694], [-4.878, 4.489, 16.608], [-6.304, 8.846, 16.714], [-2.637, 4.005, 17.623], [-4.051, 8.524, 17.574], [2.889, 6.242, 17.707], [-1.923, 1.725, 17.677], [-3.39, 6.271, 17.657], [-4.734, 10.761, 17.799], [-2.434, 10.409, 18.563], [0.323, 1.342, 18.659], [-1.111, 5.862, 18.605], [-0.0, 8.947, 18.615], [-5.605, 6.671, 18.7], [1.303, 4.378, 18.605], [-3.879, 4.748, 19.7], [-5.285, 9.249, 19.748], [1.691, 6.964, 19.738], [-1.424, 3.255, 19.696], [-2.811, 7.831, 19.643], [-4.189, 12.319, 19.771], [-0.574, 7.411, 20.551], [-6.112, 5.183, 20.754], [0.804, 2.872, 20.71], [0.117, 5.117, 20.683], [-1.299, 9.698, 20.651], [-6.84, 7.416, 20.811], [-4.51, 7.105, 21.636], [2.35, 4.758, 21.692], [0.959, 9.249, 21.496], [-2.126, 5.611, 21.534], [-3.518, 10.11, 21.65], [-0.791, 0.997, 21.693]]}}, {"contact_face": "(110)", "contact_strains_percent": [-1.6, -5.9], "area_angstrom2": 56.5, "formula": "Al39Cd21Cu18S28", "electron_barrier_eV": 0.09, "hole_barrier_eV": 2.07, "interface_energy_J_per_m2": 0.25, "rough_electron_barriers_at_the_semiconductors_upper_and_lower_faces_from_the_field_in_its_middle_eV": [0.88, -0.7], "depth_of_the_deepest_atom_whose_bonding_differs_from_the_bulks_angstrom": 3.5, "k_mesh": [4, 4, 1], "largest_force_eV_per_angstrom": 0.063, "relaxation_settled": true, "thickest_mixed_layer_angstrom": 0.7, "contact_atoms": 57, "contact_atoms_over_3.6_angstrom_from_the_semiconductors": 41, "structure_from_the_learned_potential": {"lattice_angstrom": [[4.17, 6.778, 0.0], [-4.17, 6.778, 0.0], [-1.848, -2.277, 36.145]], "species": ["Al", "Al", "Al", "Al", "Al", "Al", "Al", "Al", "Al", "S", "Al", "S", "Al", "S", "S", "Cd", "S", "S", "Cd", "Cd", "S", "Cd", "S", "Cd", "S", "Cd", "S", "Cd", "S", "Cd", "S", "Cd", "S", "Cd", "S", "Cd", "S", "Cd", "S", "Cd", "S", "Cd", "S", "Cd", "S", "Cd", "S", "Cd", "S", "Cd", "S", "Cd", "Cd", "S", "S", "S", "Cd", "S", "S", "S", "Al", "Al", "Al", "Cu", "Al", "Cu", "Cu", "Cu", "Cu", "Cu", "Al", "Al", "Al", "Al", "Al", "Al", "Al", "Al", "Al", "Al", "Al", "Al", "Cu", "Cu", "Cu", "Cu", "Cu", "Cu", "Al", "Al", "Al", "Al", "Al", "Al", "Al", "Al", "Al", "Al", "Al", "Al", "Cu", "Cu", "Cu", "Cu", "Cu", "Cu"], "cartesian_positions_angstrom": [[-2.332, 9.492, -13.235], [-2.362, 5.031, -12.978], [1.81, 7.22, -12.97], [-1.212, 2.864, -11.832], [-1.161, 7.234, -11.828], [3.126, 5.122, -11.778], [0.592, 4.962, -11.748], [-3.62, 7.516, -11.648], [0.074, 9.555, -11.568], [1.632, 8.099, -10.717], [-2.302, 4.695, -10.061], [0.188, 2.552, -10.016], [-1.892, 10.155, -10.014], [-0.456, 6.054, -9.928], [0.011, 12.856, -9.9], [2.127, 6.845, -8.113], [-2.174, 4.1, -7.79], [2.118, 4.219, -7.845], [-2.094, 6.619, -7.398], [0.031, 3.392, -6.618], [-0.055, 0.854, -6.624], [-0.078, 10.091, -6.532], [0.088, 7.566, -6.669], [0.0, 0.003, -4.214], [0.0, 11.004, -4.214], [0.0, 6.781, -4.214], [0.0, 4.226, -4.214], [2.085, 3.392, -3.01], [-2.085, 7.615, -3.01], [-2.085, 3.392, -3.01], [2.085, 7.615, -3.01], [-2.085, 6.781, -0.602], [-2.085, 4.226, -0.602], [2.085, 6.781, -0.602], [2.085, 4.226, -0.602], [0.0, 10.169, 0.602], [0.0, 7.615, 0.602], [0.0, 3.392, 0.602], [0.0, 0.837, 0.602], [0.0, 6.781, 3.01], [0.0, 4.226, 3.01], [0.0, 0.003, 3.01], [0.0, 11.004, 3.01], [-2.085, 3.392, 4.214], [2.085, 7.615, 4.214], [2.085, 3.392, 4.214], [-2.085, 7.615, 4.214], [1.978, 6.797, 6.633], [2.103, 4.214, 6.649], [-1.95, 6.818, 6.632], [-2.098, 4.236, 6.613], [0.015, 9.948, 7.623], [-0.009, 3.319, 7.705], [0.01, 0.795, 7.688], [0.019, 7.523, 7.973], [-0.298, 4.338, 10.125], [-3.985, 7.022, 10.114], [0.41, 11.148, 10.342], [-1.944, 8.459, 10.757], [2.015, 7.741, 11.058], [-1.911, 3.266, 11.343], [1.279, 3.616, 11.484], [0.054, 11.561, 12.58], [2.053, 6.074, 12.667], [-2.057, 8.331, 13.03], [1.927, 8.328, 13.417], [2.136, 3.97, 13.678], [0.001, 2.803, 13.644], [-2.145, 3.864, 13.714], [-2.309, 6.138, 13.726], [-0.026, 5.296, 14.12], [-0.237, 0.367, 14.224], [-0.04, 9.503, 14.471], [1.355, 7.21, 15.638], [-1.333, 7.255, 15.702], [-1.342, 2.691, 15.749], [1.34, 2.752, 15.77], [-2.859, 4.95, 15.832], [2.834, 4.966, 15.851], [-0.029, 9.496, 17.122], [0.002, 5.006, 16.996], [-0.017, 0.431, 16.985], [2.044, 3.844, 17.983], [-2.091, 6.103, 17.935], [2.054, 8.356, 17.871], [-2.116, 8.356, 17.921], [-2.084, 3.841, 17.966], [2.056, 6.108, 17.964], [-0.028, 2.688, 18.71], [-0.017, 11.771, 18.721], [-0.02, 7.228, 18.749], [-1.343, 9.5, 20.123], [-1.338, 4.969, 20.104], [2.82, 7.24, 20.116], [-2.862, 7.235, 20.122], [1.306, 9.499, 20.111], [1.305, 4.977, 20.129], [-0.026, 7.251, 21.44], [-0.002, 2.727, 21.366], [-0.018, 11.744, 21.373], [-2.077, 8.382, 22.332], [-2.09, 3.852, 22.305], [2.017, 6.116, 22.337], [-2.077, 6.108, 22.274], [2.062, 8.381, 22.3], [2.064, 3.869, 22.312]]}, "structure_relaxed_in_r2scan": {"lattice_angstrom": [[4.17, 6.778, 0.0], [-4.17, 6.778, 0.0], [-1.839, -2.29, 36.124]], "species": ["Al", "Al", "Al", "Al", "Al", "Al", "Al", "Al", "Al", "S", "Al", "S", "Al", "S", "S", "Cd", "S", "S", "Cd", "Cd", "S", "Cd", "S", "Cd", "S", "Cd", "S", "Cd", "S", "Cd", "S", "Cd", "S", "Cd", "S", "Cd", "S", "Cd", "S", "Cd", "S", "Cd", "S", "Cd", "S", "Cd", "S", "Cd", "S", "Cd", "S", "Cd", "Cd", "S", "S", "S", "Cd", "S", "S", "S", "Al", "Al", "Al", "Cu", "Al", "Cu", "Cu", "Cu", "Cu", "Cu", "Al", "Al", "Al", "Al", "Al", "Al", "Al", "Al", "Al", "Al", "Al", "Al", "Cu", "Cu", "Cu", "Cu", "Cu", "Cu", "Al", "Al", "Al", "Al", "Al", "Al", "Al", "Al", "Al", "Al", "Al", "Al", "Cu", "Cu", "Cu", "Cu", "Cu", "Cu"], "cartesian_positions_angstrom": [[-2.343, 9.512, -13.113], [-2.37, 5.067, -12.954], [1.807, 7.235, -12.964], [-1.149, 2.858, -11.798], [-1.157, 7.265, -11.829], [3.121, 5.091, -11.801], [0.576, 4.992, -11.794], [-3.635, 7.459, -11.668], [0.124, 9.563, -11.578], [1.658, 8.114, -10.696], [-2.307, 4.715, -10.065], [0.205, 2.515, -9.945], [-1.883, 10.091, -10.02], [-0.452, 6.069, -9.93], [-0.011, 12.854, -9.887], [2.11, 6.833, -8.144], [-2.172, 4.147, -7.782], [2.132, 4.21, -7.845], [-2.108, 6.688, -7.459], [0.028, 3.397, -6.655], [-0.083, 0.856, -6.607], [-0.059, 10.101, -6.555], [0.089, 7.571, -6.651], [0.0, 0.003, -4.214], [0.0, 11.004, -4.214], [0.0, 6.781, -4.214], [0.0, 4.226, -4.214], [2.085, 3.392, -3.01], [-2.085, 7.615, -3.01], [-2.085, 3.392, -3.01], [2.085, 7.615, -3.01], [-2.085, 6.781, -0.602], [-2.085, 4.226, -0.602], [2.085, 6.781, -0.602], [2.085, 4.226, -0.602], [0.0, 10.169, 0.602], [0.0, 7.615, 0.602], [0.0, 3.392, 0.602], [0.0, 0.837, 0.602], [0.0, 6.781, 3.01], [0.0, 4.226, 3.01], [0.0, 0.003, 3.01], [0.0, 11.004, 3.01], [-2.085, 3.392, 4.214], [2.085, 7.615, 4.214], [2.085, 3.392, 4.214], [-2.085, 7.615, 4.214], [1.984, 6.794, 6.648], [2.102, 4.223, 6.641], [-1.956, 6.813, 6.65], [-2.105, 4.243, 6.606], [0.011, 9.994, 7.712], [-0.014, 3.342, 7.74], [0.008, 0.818, 7.668], [0.021, 7.545, 7.96], [-0.281, 4.35, 10.131], [-3.996, 7.054, 10.122], [0.391, 11.173, 10.316], [-1.943, 8.447, 10.777], [2.038, 7.778, 11.088], [-1.926, 3.309, 11.334], [1.327, 3.64, 11.484], [0.032, 11.561, 12.596], [2.044, 6.085, 12.73], [-2.054, 8.342, 13.058], [1.994, 8.332, 13.451], [2.145, 3.941, 13.693], [0.002, 2.788, 13.59], [-2.146, 3.883, 13.677], [-2.257, 6.14, 13.712], [-0.002, 5.223, 14.2], [-0.174, 0.37, 14.243], [-0.012, 9.483, 14.473], [1.364, 7.191, 15.607], [-1.328, 7.267, 15.706], [-1.358, 2.702, 15.71], [1.298, 2.755, 15.768], [-2.892, 4.941, 15.808], [2.808, 4.932, 15.84], [-0.048, 9.491, 17.143], [-0.004, 4.979, 17.03], [-0.024, 0.42, 17.028], [2.036, 3.83, 18.003], [-2.084, 6.087, 17.907], [2.06, 8.347, 17.846], [-2.137, 8.34, 17.93], [-2.093, 3.83, 17.954], [2.052, 6.096, 17.932], [-0.037, 2.695, 18.732], [-0.021, 11.772, 18.707], [-0.022, 7.213, 18.726], [-1.339, 9.481, 20.098], [-1.343, 4.965, 20.079], [2.81, 7.224, 20.108], [-2.876, 7.221, 20.123], [1.28, 9.489, 20.076], [1.291, 4.962, 20.114], [-0.016, 7.243, 21.418], [-0.02, 2.712, 21.395], [-0.028, 11.793, 21.362], [-2.063, 8.374, 22.294], [-2.114, 3.864, 22.244], [2.025, 6.107, 22.317], [-2.064, 6.11, 22.254], [2.042, 8.382, 22.279], [2.057, 3.86, 22.265]]}}], "notes_on_the_results": {"notes": ["in cells 1 and 2 the two interfaces together are rich in the semiconductor's anions, as the search could choose among a face's endings and add atoms; a real contact with fewer to draw on could have another barrier", "at electron barriers under 0.18 eV the Fermi level is inside r²SCAN's own conduction band, whose electrons may hold the barrier up", "in 1 of its 2 cells the two crystals have mixed, so the interface isn't abrupt: the barrier there is that of the mixed layer found, and not of the contact's own crystal and face, and the interface energy includes the heat of that reaction, as far as this thin cell and short search let it go", "the search could add or remove atoms at the chemical potentials given, as if from a reservoir, and the interface energy includes what that gained; had the two crystals been their only source, with pure elements left over, the same cells would give 1.09 J/m², or less if those elements reacted in turn", "the calculated gap is 0.2 to 0.4 eV narrower than the measured one"]}, "run_times": ["structure search with the learned potential PET-MAD, 2 runs (106 to 161 atoms): 781 to 1,096 s each on 16 vCPUs (AMD EPYC).", "r²SCAN relaxation in our DFT code, 2 runs (106 to 161 atoms): 56 to 349 s each on 16 vCPUs (AMD EPYC, Intel Xeon).", "r²SCAN single point in our DFT code (161 atoms): 1,200 s on 16 vCPUs (AMD EPYC).", "r²SCAN single point in our DFT code (106 atoms): 110 s on 16 vCPUs (AMD EPYC)."]}